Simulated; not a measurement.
{"formula": "HfTiS6", "space_group": "Pm", "property": "refractive index and optical absorption", "method": {"name": "r²SCAN+rVV10 by independent particles, moved to HSE06's gap, without excitons, local fields, phonons or spin–orbit coupling", "program": "dft", "known_error": "In our tests on 54 crystals with direct gaps over 1.2 eV, it missed the refractive index measured below the gap by 3% on average, while Abbe numbers were about a quarter too high, and absorption near the edge was often only half the measured."}, "notes": ["Local fields would lower the index and the absorption most for light polarised perpendicular to its layers. In our tests on four layered semiconductors, that index less the one within the layers was 0.2 to 0.6 too high, so a large birefringence may be half the real one, and a small one many times too small or of the wrong sign.", "The onsets share the error of HSE06's gap. In our tests on 150 semiconductors to which it gave 1 to 4 eV, HSE06 missed the measured gap by 0.3 eV on average, and was up to about 1 eV too narrow in ionic ones.", "Coordinates of k are in the reciprocal axes of the conventional cell."], "caution": "Some of these results are doubtful; see the notes after them.", "values": {"refractive_index_at_long_wavelengths": 2.88, "electronic_permittivity": 8.31, "refractive_index_at_589_nm": 3.24, "refractive_index_at_589_nm_by_polarisation": {"perpendicular to the ab plane": 3.0, "along a": 3.3, "along b": 3.42}, "birefringence_at_long_wavelengths": 0.308, "birefringence_at_589_nm": 0.417, "abbe_number": null, "onset_of_direct_absorption_at_1_per_μm_eV": 1.64, "onset_above_band_gap_eV": 0.16, "onset_of_direct_absorption_at_10_per_μm_eV": 2.4, "direct_absorption_at_589_nm_per_μm": 3.3, "efficiency_of_an_ideal_solar_cell_0.5_μm_thick_by_direct_absorption_percent": 24.9}, "structure": {"cell": {"a": 5.057, "b": 3.504, "c": 8.9, "beta": 97.42}, "sites": [["Hf", "1a", 0, 0, 0], ["Ti", "1b", 0.4307, 0.5, 0.693], ["S", "1a", 0.1906, 0, 0.5274], ["S", "1a", 0.4762, 0, 0.8937], ["S", "1a", 0.5918, 0, 0.525], ["S", "1b", 0.2493, 0.5, 0.1775], ["S", "1b", 0.8384, 0.5, 0.1812], ["S", "1b", 0.952, 0.5, 0.7899]], "relaxed_in": "r²SCAN+rVV10", "starting_structure": "a calculated one from the Open Quantum Materials Database"}, "ground_state": {"method": "r²SCAN+rVV10", "program": "dft", "energy_above_hull_meV_per_atom": 11, "magnetic_order": "none"}, "notes_on_the_results": {"notes": ["Every transition is moved up by 0.63 eV, which makes the least direct gap 1.50 eV, as in HSE06. The band gap in HSE06 is 1.47 eV, and without phonons nothing is absorbed between the two.", "The transition across r²SCAN+rVV10's least direct gap, at the zone-boundary point k = (0, 0, 0.5), is weak: its Kane energy 2|p|²/m is 0.01 eV, as a mean over polarisations. The first transition at that point whose mean Kane energy is 1 eV or more lies 1.01 eV higher.", "Some polarisation reaches 1 per μm at 1.62 eV, and at 2.07 eV all of them do, a spread of 0.45 eV. The first polarisation lies along b and the last at 7° from a, 90° apart.", "Up to 9 eV, the mean ε₂, smoothed, has peaks of 3.0 at 2.5 eV, 11 at 4.3 eV and 11 at 6.1 eV.", "Light of 589 nm lies above the direct gap, so the index there is the real part of a complex one, which we haven't tested and which can change fast with the wavelength. The mean index rises by 0.0431 from 656 to 486 nm, for an Abbe number of 52.0, which doesn't count, since the crystal absorbs at or near those wavelengths.", "Sunlight (AM1.5G) offers 29.9 mA/cm² above the band gap of 1.47 eV, of which a film 500 nm thick on a mirror, with no reflection at its front, absorbs 23.1. With only the radiative loss of a perfect absorber with that gap, a film's efficiency would be 24.9%.", "The remaining notes are on the crystal's structure and ground state.", "At its size, the gap in r²SCAN+rVV10 is typically 20 to 40% too narrow, by our tests, and can be under half the real one."]}, "run_times": {"this_property": ["HSE06 single point with band energies (8 atoms, 120 k-points, bands at 3 k-points): 36 s on 16 vCPUs (AMD EPYC).", "r²SCAN+rVV10 single point with independent-particle optics, 2 runs (8 atoms, 210 k-points): 37 s (1 k-point for the optics, 22 empty bands) and 20 min (41 empty bands) on 4 vCPUs (AMD EPYC).", "Together these used 90 vCPU-minutes."]}}